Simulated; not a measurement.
{"formula": "CsK2LaBr6", "space_group": "R3", "property": "relaxed structure and formation energy", "method": {"name": "r²SCAN+rVV10", "program": "dft"}, "notes": ["A learned potential took the relaxation's first steps, and DFT finished it. No distortion of lower symmetry was looked for, except any that an order of spins or orbitals brings, so the crystal may be unstable against one.", "The hull is built from a list of measured and predicted phases of these elements, in the same method. Most of those were relaxed by a learned potential and then loosely by DFT, which in a few left the potential's cell as it was.", "A label such as K1 counts that element's sites, in the structure's order.", "The formation energy is relative to bcc Cs, bcc K, double hcp La and solid Br₂.", "Our list of phases has no other structure of this formula, so none was compared.", "The gap of a halide in r²SCAN+rVV10 is typically 25 to 35% too narrow, by our tests."], "structure": {"cell": {"a": 8.214, "c": 21.288}, "sites": [["Cs", "3a", 0, 0, 0], ["K", "3a", 0, 0, 0.2069], ["K", "3a", 0, 0, 0.7278], ["La", "3a", 0, 0, 0.524], ["Br", "9b", 0.0396, 0.3473, 0.1187], ["Br", "9b", 0.0871, 0.7157, 0.2806]], "relaxed_in": "r²SCAN+rVV10", "before_relaxation": {"source": "a calculated one from the Alexandria database", "space_group": "R3", "cell": {"a": 8.364, "c": 22.193}, "sites": [["Cs", "3a", 0, 0, 0], ["K", "3a", 0, 0, 0.2037], ["K", "3a", 0, 0, 0.7184], ["La", "3a", 0, 0, 0.5167], ["Br", "9b", 0.0405, 0.3516, 0.1149], ["Br", "9b", 0.0783, 0.6968, 0.2697]]}}, "values": {"formation_energy_eV_per_atom": -2.083, "energy_above_hull_meV_per_atom": 72, "cohesive_energy_eV_per_atom": 3.66, "band_gap_eV": 4.55, "gap_is_direct": true, "least_direct_gap_eV": 4.55, "density_g_per_cm3": 3.32, "volume_Å3_per_atom": 41.46, "magnetic_order": "none", "dimensions_of_bonding": 3, "is_polar": true, "nearest_neighbours_Å": {"La–Br": 2.95, "K–Br": 3.18, "Cs–Br": 3.49}, "neighbours": {"Cs": "6 Br (3 at 3.49 and 3 at 3.70 Å) [CsBr₆ octahedron, angles 79 to 110°]", "K1": "6 Br (3 at 3.18 and 3 at 3.29 Å) [KBr₆ octahedron, angles 75 to 98°]", "K2": "6 Br (3 at 3.25 and 3 at 3.31 Å) [KBr₆ octahedron, angles 72 to 107°]", "La": "6 Br at 2.95 Å [LaBr₆ octahedron, angles 83 to 98°]", "Br1": "1 La at 2.95 Å, 2 K at 3.25 and 3.29 Å and 1 Cs at 3.70 Å", "Br2": "1 La at 2.95 Å, 2 K at 3.18 and 3.31 Å and 1 Cs at 3.49 Å"}, "lowest_mixture_of_other_formulas": [{"formula": "Cs2LaBr5", "space_group": "Pnma", "share_of_atoms": 0.4, "formation_energy_eV_per_atom": -2.219, "structure_is_from": "the Materials Project"}, {"formula": "K2LaBr5", "space_group": "Pnma", "share_of_atoms": 0.4, "formation_energy_eV_per_atom": -2.177, "structure_is_from": "the Materials Project"}, {"formula": "KBr", "space_group": "Fm-3m", "share_of_atoms": 0.2, "formation_energy_eV_per_atom": -1.979, "structure_is_from": "the Materials Project"}], "energy_above_that_mixture_meV_per_atom": 72}, "notes_on_the_results": {"notes": ["No moments survive from a start with parallel spins.", "The band gap is direct, at a point near k = (0, 0.4, 0.6). The conduction bands are as low at the zone-boundary point k = (0.5, 0, 0.5), to within 0.01 eV. Here k is in the reciprocal axes of the conventional cell."], "on_the_method": {"known_error": "On compounds with a large volume per atom in our tests, it missed measured formation enthalpies by 0.06 eV per atom and volumes by 1.7% on average. Its competing phases and elements may have used any of our builds. Put on one zero, their energies agreed within 0.13 meV per atom in nine of ten, but about one magnetic run in fifty ended in another state."}}, "run_times": {"relaxation_and_ground_state": ["The learned potential PET-MAD, first guess at the structure, which DFT may not use (10 atoms): 14 s on 4 vCPUs (AMD EPYC).", "r²SCAN+rVV10 single point (10 atoms, 3×3×3 k-mesh, spin-polarised): 15 s on 4 vCPUs (Intel Xeon).", "r²SCAN+rVV10 relaxation, 2 runs (10 atoms): 8 s (98 k-points, 2 steps) and 11 s (3×3×3 k-mesh, 6 steps) on 16 vCPUs (Intel Xeon).", "r²SCAN+rVV10 single point with band energies, 2 runs (10 atoms, 3×3×3 k-mesh): 10 s (bands at 45 k-points) and 11 s (bands at 38 k-points) on 16 vCPUs (Intel Xeon).", "Together these used 13 vCPU-minutes."]}}